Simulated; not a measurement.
{"formula": "C10H8CdN2O4S", "space_group": "P-42_1m", "property": "relaxed structure and formation energy", "method": {"name": "r²SCAN+rVV10", "program": "dft", "known_error": "On molecular and organic crystals with hydrogen in our tests, none with a Hubbard U, it put 14 formation energies 0.1 eV per atom below their measured enthalpies, and made volumes 5% too small, on average. Its competing phases and elements may have used any of our builds. Put on one zero, their energies agreed within 0.13 meV per atom in nine of ten, but about one magnetic run in fifty ended in another state."}, "notes": ["The hull is built from a list of measured and predicted phases of these elements, in the same method. Most of those were relaxed by a learned potential and then loosely by DFT, which in a few left the potential's cell as it was.", "The formation energy leaves out zero-point energy, which matters with so much hydrogen.", "An organic compound can lie far above the hull and still keep, since its bonds change only over high barriers.", "The groups are judged by their atoms' distances, and leave out bonds to metals.", "A label such as N1 counts that element's sites, in the structure's order.", "The formation energy is relative to N₂ molecules, H₂ molecules, hcp Cd, graphite, O₂ molecules and orthorhombic S₈.", "Our list of phases has no other structure of this formula, so none was compared.", "The gap in r²SCAN+rVV10 is typically 20 to 30% too narrow, by our tests."], "structure": {"cell": {"a": 6.857, "c": 11.794}, "sites": [["N", "2c", 0, 0.5, 0.155], ["N", "2c", 0, 0.5, 0.7564], ["H", "4e", 0.2127, 0.7127, 0.164], ["H", "4e", 0.2115, 0.7115, 0.7493], ["H", "4e", 0.2228, 0.7228, 0.3711], ["H", "4e", 0.2224, 0.7224, 0.5397], ["Cd", "2c", 0, 0.5, 0.9592], ["C", "2c", 0, 0.5, 0.3929], ["C", "2c", 0, 0.5, 0.5185], ["C", "4e", 0.1186, 0.6186, 0.2132], ["C", "4e", 0.1183, 0.6183, 0.6985], ["C", "4e", 0.1227, 0.6227, 0.3305], ["C", "4e", 0.1228, 0.6228, 0.5809], ["O", "8f", 0.0166, 0.8268, 0.9256], ["S", "2a", 0, 0, 0]], "relaxed_in": "r²SCAN+rVV10", "before_relaxation": {"source": "a measured one from the Crystallography Open Database", "space_group": "P-42_1m", "cell": {"a": 6.821, "c": 11.838}, "sites": [["N", "2c", 0, 0.5, 0.1588], ["N", "2c", 0, 0.5, 0.7579], ["H", "4e", 0.1973, 0.6973, 0.1762], ["H", "4e", 0.1999, 0.6999, 0.7387], ["H", "4e", 0.2023, 0.7023, 0.3708], ["H", "4e", 0.2043, 0.7043, 0.5448], ["Cd", "2c", 0, 0.5, 0.9602], ["C", "2c", 0, 0.5, 0.3937], ["C", "2c", 0, 0.5, 0.5211], ["C", "4e", 0.1138, 0.6138, 0.2155], ["C", "4e", 0.1163, 0.6163, 0.6997], ["C", "4e", 0.1174, 0.6174, 0.3337], ["C", "4e", 0.1194, 0.6194, 0.5821], ["O", "8f", 0.0147, 0.8305, 0.928], ["S", "2a", 0, 0, 0]]}}, "values": {"formation_energy_eV_per_atom": -0.349, "energy_above_hull_meV_per_atom": 237, "cohesive_energy_eV_per_atom": 5.01, "band_gap_eV": 2.22, "gap_is_direct": true, "least_direct_gap_eV": 2.22, "density_g_per_cm3": 2.18, "volume_Å3_per_atom": 10.66, "magnetic_order": "none", "covalent_groups_of_non_metals_per_formula_unit": {"C10H8N2": 1, "SO4": 1}, "dimensions_of_bonding": 3, "is_polar": false, "nearest_neighbours_Å": {"H–C": 1.08, "N–C": 1.34, "C–C": 1.38, "O–S": 1.48, "Cd–O": 2.28}, "neighbours": {"N1 and N2": "2 C at 1.34 Å (118° apart) and 1 Cd at 2.31 to 2.39 Å", "H1, H2, H3 and H4": "1 C at 1.08 Å", "Cd": "4 O at 2.28 Å and 2 N at 2.31 and 2.39 Å [CdO₄N₂ octahedron, angles 80 to 100°]", "C1 and C2": "3 C at 1.40 to 1.48 Å", "C3 and C4": "1 H at 1.08 Å, 1 N at 1.34 Å and 1 C at 1.38 to 1.39 Å (N–C–C 122 to 123°)", "C5 and C6": "1 H at 1.08 Å and 2 C at 1.38 to 1.40 Å (C–C–C 120°)", "O": "1 S at 1.48 Å and 1 Cd at 2.28 Å (S–O–Cd 133°)", "S": "4 O at 1.48 Å"}, "lowest_mixture_of_other_formulas": [{"formula": "NH4HCO3", "space_group": "Pccn", "share_of_atoms": 0.385, "formation_energy_eV_per_atom": -0.965, "structure_is_from": "the Materials Project"}, {"formula": "C", "share_of_atoms": 0.327}, {"formula": "NH4CH2O2N", "space_group": "Ibam", "share_of_atoms": 0.211, "formation_energy_eV_per_atom": -0.731, "structure_is_from": "the Materials Project"}, {"formula": "CdS", "space_group": "P6_3mc", "share_of_atoms": 0.077, "formation_energy_eV_per_atom": -0.786, "structure_is_from": "the Materials Project"}], "energy_above_that_mixture_meV_per_atom": 237}, "measured": ["Measured at an unlisted temperature: a = 6.821 Å and c = 11.838 Å (Paul et al., Dalton transactions, 2010; COD 7024052). The relaxed volume is 0.7% larger. In the measured cell, the relaxed fractional coordinates put every atom but H within 0.07 Å of its measured place, and every H within 0.21 Å. A measured place of H is often rough, above all where it was found with X-rays, which hardly see H and put it too near the atom that it is bonded to."], "notes_on_the_results": {"notes": ["DFT reaches this structure both by itself and after a learned potential has taken the relaxation's first steps. No distortion of lower symmetry was looked for, except any that an order of spins or orbitals brings, so the crystal may be unstable against one.", "Through its 2 N and 4 O, Cd shares corners with 4 S. Through its 4 O, S shares corners with 4 Cd. That count leaves out C.", "No moments survive from a start with parallel spins.", "The band gap is direct, at M. The valence bands are as high at A, to within 0.01 eV."]}, "run_times": {"relaxation_and_ground_state": ["The learned potential PET-MAD, first guess at the structure, which DFT may not use (52 atoms): 18 s on 4 vCPUs (Intel Xeon).", "r²SCAN+rVV10 single point, 3 runs (52 atoms): from 15 s (16 k-points, spin-polarised) to 18 s (64 k-points) on 16 vCPUs (AMD EPYC), summing to 51 s.", "r²SCAN+rVV10 relaxation, 2 runs (52 atoms, 7 steps): 21 s (16 k-points) and 21 s (18 k-points) on 16 vCPUs (AMD EPYC).", "r²SCAN+rVV10 single point with band energies, 3 runs (52 atoms, 16 k-points): from 14 s (bands at 9 k-points) to 24 s (bands at 34 k-points) on 16 vCPUs (AMD EPYC), summing to 60 s.", "Together these used 42 vCPU-minutes."]}}